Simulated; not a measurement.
{"formula": "Sr2CaMoO6", "space_group": "Pmmn", "property": "quasiparticle band gap", "method": {"name": "G₀W₀ from r²SCAN, without phonons or spin–orbit coupling, but for the values that name the coupling", "program": "dft", "known_error": "In our tests on 47 oxides of early transition metals, G₀W₀ from r²SCAN was nearly always too wide: by 0.3 eV on average against ten band gaps, and by 1.2 against 37 edges of absorption. With Ti, V or Cr that is probably partly because our basis is incomplete."}, "notes": ["For the gap with spin–orbit coupling, each band edge is moved as the coupling moves it in r²SCAN.", "Excitons absorb light below this gap: by some tens of meV in a covalent semiconductor, by up to several tenths of an eV in an oxide, and by 1 to 4 eV where molecular ions or separate groups, such as NO₂⁻ or VO₄³⁻, hold them.", "The DFT code gives the quasiparticle levels, and our own scripts extrapolate them in plane waves and k-points and interpolate them onto a denser mesh of k-points.", "Coordinates of k are in the reciprocal axes of the conventional cell.", "The remaining notes are on the crystal's structure and ground state.", "A real form can lie above another if it is made at high pressure or temperature. DFT can also misrank two forms, as r²SCAN puts rutile above anatase, and hcp Co above bcc."], "values": {"band_gap_eV": 3.95, "gap_type": "indirect", "valence_top_at": "Γ", "conduction_bottom_at": "zone-boundary point k = (0.5, 0, 0.5)", "least_direct_gap_eV": 4.06, "least_direct_gap_at": "Γ", "numerical_error_eV": 0.07, "quasiparticle_weight_at_valence_top": 0.74, "quasiparticle_weight_at_conduction_bottom": 0.78, "gap_between_the_same_states_in_r²SCAN_eV": 2.43, "gap_between_the_same_states_with_bare_exchange_eV": 12.5, "band_gap_with_spin_orbit_eV": 3.95, "least_direct_gap_with_spin_orbit_eV": 4.06}, "measured": ["Measured on Sr2CaMoO6 (P21/c): band gap 2.7 eV (powder, diffuse reflectance).", "Measured on Sr2CaMoO6 (P21/c): optical gap 2.7 eV (at room temperature, from the onset of optical absorption)."], "structure": {"origin_choice": 2, "cell": {"a": 5.759, "b": 8.22, "c": 6.008}, "sites": [["Sr", "4e", 0.25, 0.0132, 0.2032], ["Ca", "2a", 0.25, 0.25, 0.7278], ["Mo", "2b", 0.25, 0.75, 0.7586], ["O", "4e", 0.25, 0.5188, 0.7787], ["O", "4f", 0.5058, 0.25, 0.4444], ["O", "4f", 0.5202, 0.25, 0.9977]], "relaxed_in": "r²SCAN", "starting_structure": "a calculated one from the Materials Project"}, "ground_state": {"method": "r²SCAN", "program": "dft", "energy_above_hull_meV_per_atom": 63, "band_gap_eV": 2.42, "magnetic_order": "none"}, "notes_on_the_results": {"notes": ["On 27 k-points, with the screening and the empty bands cut off at 100 eV, G₀W₀'s gap is an unconverged 3.74 eV. Extrapolating the mesh, from 8 and 27 points, changes that by +0.01 eV. Extrapolating the basis, by runs with harder PAW files and cutoffs of up to 260 eV on a coarser mesh, and by a remainder that is fitted to higher cutoffs in small cells, changes it by +0.20 eV. The numerical error is about ±0.07 eV, mostly from the basis.", "Spin–orbit coupling changes r²SCAN's gap by under 0.02 eV.", "The remaining notes are on the crystal's structure and ground state.", "The crystal's relaxation began in space group Pmm2 with 20 atoms in the primitive cell, and ended within 0.03 Å of the higher symmetry of space group Pmmn.", "The crystal lies 63 meV per atom above another structure of this formula, a measured one (COD 1536764) in space group P2_1/c."]}, "run_times": {"this_property": ["G₀W₀@r²SCAN quasiparticle energies with their ground state, 4 runs (20 atoms): from 15 s (2 k-points, 726 bands, 100 eV screening cutoff) to 46 s (2 k-points, 1,449 bands, 165 eV screening cutoff) on 4 vCPUs (AMD EPYC), summing to 2.0 min.", "G₀W₀@r²SCAN quasiparticle energies with their ground state, 2 runs (20 atoms): 24 s (3×3×3 k-mesh, 726 bands, 100 eV screening cutoff) and 54 s (2 k-points, 2,788 bands, 260 eV screening cutoff) on 16 vCPUs (AMD EPYC).", "r²SCAN single point with band energies, 2 runs (20 atoms, 36 k-points): 12 s (bands at 2 k-points) and 14 s (bands at 8 k-points) on 4 vCPUs (AMD EPYC).", "r²SCAN+SOC single point with band energies (20 atoms, 36 k-points, with a search for the band edges over many further k-points): 17 s on 16 vCPUs (AMD EPYC).", "Together these used 35 vCPU-minutes."]}}